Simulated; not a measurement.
{"formula": "Tl3CuNb2Se12", "space_group": "P2_1/c", "property": "a calculation that gave no result", "of": "each d shell's own U and V, and the gap and moments with them", "method": {"name": "linear response for U and V, starting from the crystal as relaxed in r²SCAN+rVV10", "program": "dft", "settings": {"element": "Nb"}, "in_general": "U, the repulsion within a d shell, and V, that with the ligands' p shells, come from their occupations' response to shifted levels, self-consistently in PBEsol, on the ground state's structure and magnetic order. A U belongs to its functional and orbitals, here the 2+ ions'. Gaps missed measured ones by 0.7 eV on average. A 3d oxide's valence top can be falsely O p, as in LiCoO₂. The DFT code calculates the states, their responses and each U and V. Our own scripts take means, gaps and orbitals' shares from its outputs, and the middle of any V that it gives only as a range."}, "notes": ["Its times may leave out other runs that it had begun."], "structure": {"cell": {"a": 9.583, "b": 13.257, "c": 16.919, "beta": 117.73}, "sites": [["Tl", "4e", 0.1108, 0.0908, 0.2341], ["Tl", "4e", 0.2436, 0.5778, 0.9962], ["Tl", "4e", 0.3287, 0.1175, 0.8513], ["Cu", "4e", 0.1073, 0.188, 0.4279], ["Nb", "4e", 0.216, 0.7251, 0.2212], ["Nb", "4e", 0.4083, 0.2235, 0.5839], ["Se", "4e", 0.0032, 0.6407, 0.6309], ["Se", "4e", 0.0007, 0.1116, 0.0167], ["Se", "4e", 0.0615, 0.7059, 0.7992], ["Se", "4e", 0.0824, 0.564, 0.1585], ["Se", "4e", 0.1276, 0.2285, 0.573], ["Se", "4e", 0.3325, 0.7209, 0.6189], ["Se", "4e", 0.3512, 0.6587, 0.3947], ["Se", "4e", 0.3626, 0.6019, 0.8239], ["Se", "4e", 0.3606, 0.158, 0.4379], ["Se", "4e", 0.394, 0.0834, 0.0632], ["Se", "4e", 0.3895, 0.0662, 0.6698], ["Se", "4e", 0.4964, 0.6784, 0.2456]], "relaxed_in": "r²SCAN+rVV10", "starting_structure": "a measured one from the Crystallography Open Database"}, "notes_on_the_results": {"notes": ["The calculation needed more memory than a run is given here."]}, "run_times": {"this_calculation": ["PBEsol+U+V self-consistent Hubbard parameters by DFPT with ground states and bands, out of memory (72 atoms, 2 k-points, 2-point q-mesh): 1.8 h on 60 vCPUs (Intel Xeon)."]}}